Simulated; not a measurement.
{"formula": "MnH3C7O3", "space_group": "P-1", "property": "effective masses", "method": {"name": "r²SCAN+rVV10 without spin–orbit coupling or phonons, as the bare bands' conductivity masses, averaged over each edge's carriers at 300 K", "program": "The DFT code and BoltzTraP2 26.3.1"}, "notes": ["A carrier's mass is the harmonic mean over directions.", "The distance to the next band is the least at one k-point, among the states within 0.1 eV of the edge.", "A density-of-states mass gives the effective density of states at 300 K, and can lie under the conductivity mass where a band isn't parabolic.", "Values are capped at 50 mₑ. A heavier mass is only rough, and the interpolation's noise can make it far too light.", "Coordinates of k are in the reciprocal axes of the conventional cell.", "The remaining notes are on the crystal's structure and ground state.", "In a crystal of molecules, the gap in r²SCAN+rVV10 was typically 35 to 45% narrower than by G₀W₀ in our tests."], "structure": {"cell": {"a": 6.597, "b": 6.837, "c": 8.13, "alpha": 74.3, "beta": 77.5, "gamma": 65.68}, "sites": [["Mn", "2i", 0.1694, 0.3657, 0.2203], ["H", "2i", 0.031, 0.0679, 0.1257], ["H", "2i", 0.2335, 0.7044, 0.637], ["H", "2i", 0.2655, 0.2878, 0.7358], ["C", "2i", 0.0114, 0.7605, 0.8817], ["C", "2i", 0.0492, 0.3919, 0.9766], ["C", "2i", 0.1552, 0.6368, 0.7567], ["C", "2i", 0.1692, 0.4163, 0.8063], ["C", "2i", 0.2116, 0.1896, 0.4228], ["C", "2i", 0.2458, 0.5574, 0.2784], ["C", "2i", 0.4442, 0.2121, 0.1338], ["O", "2i", 0.2375, 0.0705, 0.5549], ["O", "2i", 0.2918, 0.6802, 0.3214], ["O", "2i", 0.3823, 0.8887, 0.9281]], "relaxed_in": "r²SCAN+rVV10", "starting_structure": "a measured one from the Crystallography Open Database"}, "values": {"electron_mass_mₑ": 13, "electron_masses_by_direction_mₑ": {"at 24° from [1−11]": 6.2, "at 6° from [11−1]": 15, "at 18° from [1−1−1]": "over 50"}, "electron_density_of_states_mass_mₑ": 13, "effective_density_of_conduction_states_at_300_K_per_cm3": 1.1e+21, "conduction_bottom_at": "zone-boundary point k = (0, 0.5, 0.5)", "distance_to_the_next_conduction_band_eV": 1.02, "hole_mass_mₑ": 35, "hole_masses_by_direction_mₑ": {"at 3° from a": 14, "at 18° from c": "over 50", "at 11° from the normal to the ac plane": "over 50"}, "hole_density_of_states_mass_mₑ": 15, "effective_density_of_valence_states_at_300_K_per_cm3": 1.5e+21, "valence_top_at": "zone-boundary point k = (0, 0.5, 0.5)", "distance_to_the_next_valence_band_eV": 0.2}, "ground_state": {"method": "r²SCAN+rVV10", "program": "dft", "energy_above_hull_meV_per_atom": 383, "magnetic_order": "none"}, "notes_on_the_results": {"notes": ["Electrons, whose edge lies at the zone-boundary point k = (0, 0.5, 0.5): 6.16 mₑ at 24° from [1−11], 15.1 at 6° from [11−1] and 130 at 18° from [1−1−1], with a harmonic mean of 12.7. Their density-of-states mass, with all bands and valleys, is 12.6 mₑ. At the edge's own wavevector, the next band lies 1.07 eV higher. Among the states within 0.1 eV of the edge, that vertical distance falls to about 1.02 eV.", "Holes, whose edge lies at the zone-boundary point k = (0, 0.5, 0.5): 13.7 mₑ at 3° from a, 140 at 18° from c and 180 at 11° from the normal to the ac plane, with a harmonic mean of 35.1. Their density-of-states mass, with all bands and valleys, is 15.3 mₑ. At the edge's own wavevector, the next band lies 0.24 eV lower. Among the states within 0.1 eV of the edge, that vertical distance falls to about 0.20 eV.", "The remaining notes are on the crystal's structure and ground state.", "Its volume ends 6% smaller than in the measured structure from which it began. The calculation leaves out thermal and zero-point expansion."], "on_the_method": {"known_error": "We have no test on crystals of molecules or on bands as narrow as its electrons' and holes', whose masses depend strongly on the functional, and whose real carriers often hop as small polarons."}}, "run_times": {"this_property": ["r²SCAN+rVV10 single point with band energies, 5 runs (28 atoms, 32 k-points): from 6 s (bands at 1 k-point) to 21 s (bands at 320 k-points) on 16 vCPUs (AMD EPYC), summing to 74 s.", "BoltzTraP2, band interpolation and Boltzmann transport (28 atoms, 5 bands, 271 irreducible k-points): 4 s on 4 vCPUs (AMD EPYC).", "Together these used 20 vCPU-minutes."]}}